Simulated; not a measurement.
{"formula": "YMgInGe2", "space_group": "P3m1", "property": "relaxed structure and formation energy", "method": {"name": "r²SCAN", "program": "dft", "known_error": "On alloys and other crystals with few anions or none in our tests, it missed measured formation enthalpies by 0.05 eV per atom and volumes by 1.5% on average. Its competing phases and elements may have used any of our builds. Put on one zero, their energies agreed within 0.13 meV per atom in nine of ten, but about one magnetic run in fifty ended in another state."}, "notes": ["A learned potential took the relaxation's first steps, and DFT finished it. No distortion of lower symmetry was looked for, except any that an order of spins or orbitals brings, so the crystal may be unstable against one.", "The hull is built from a list of measured and predicted phases of these elements, in the same method. Most of those were relaxed by a learned potential and then loosely by DFT, which in a few left the potential's cell as it was.", "In our tests the cohesive energies of 22 transition metals missed by 0.4 eV per atom on average, and a compound carries its elements' errors in proportion.", "The states at the Fermi level are averaged over about 0.1 eV.", "A label such as Ge1 counts that element's sites, in the structure's order.", "Our list of phases has no other structure of this formula, so none was compared."], "values": {"formation_energy_eV_per_atom": -0.55, "energy_above_hull_meV_per_atom": 0, "cohesive_energy_eV_per_atom": 3.75, "band_gap_eV": 0.0, "states_at_fermi_level_per_eV_per_atom": 0.09, "unenhanced_sommerfeld_coefficient_mJ_per_K2_per_mol_of_atoms": 0.22, "density_g_per_cm3": 5.31, "volume_Å3_per_atom": 23.35, "magnetic_order": "none", "dimensions_of_bonding": 3, "is_polar": true, "nearest_neighbours_Å": {"Mg–Ge": 2.67, "In–Ge": 2.72, "Y–Ge": 2.99}, "neighbours": {"Y": "6 Ge (3 at 2.99 and 3 at 3.03 Å) and 3 Mg at 3.52 Å", "Mg": "4 Ge (3 at 2.67 and 1 at 2.93 Å), 3 In at 3.17 Å and 3 Y at 3.52 Å", "In": "4 Ge (3 at 2.72 and 1 at 2.77 Å) and 3 Mg at 3.17 Å", "Ge1": "3 In at 2.72 Å, 1 Mg at 2.93 Å and 3 Y at 3.03 Å", "Ge2": "3 Mg at 2.67 Å, 1 In at 2.77 Å and 3 Y at 2.99 Å"}, "shortest_distances_of_other_pairs_Å": {"Y–In": 3.68}, "lowest_mixture_of_other_formulas": [{"formula": "Y3Ge5", "space_group": "Fdd2", "share_of_atoms": 0.356, "formation_energy_eV_per_atom": -0.774, "structure_is_from": "the Materials Project"}, {"formula": "Mg2Ge", "space_group": "Fm-3m", "share_of_atoms": 0.3, "formation_energy_eV_per_atom": -0.351, "structure_is_from": "the Materials Project"}, {"formula": "YIn3", "space_group": "Pm-3m", "share_of_atoms": 0.267, "formation_energy_eV_per_atom": -0.528, "structure_is_from": "the Materials Project"}, {"formula": "Ge", "share_of_atoms": 0.078}], "energy_above_that_mixture_meV_per_atom": -28}, "structure": {"cell": {"a": 4.373, "c": 7.048}, "sites": [["Y", "1a", 0, 0, 0], ["Mg", "1b", "1/3", "2/3", 0.3481], ["In", "1c", "2/3", "1/3", 0.6197], ["Ge", "1b", "1/3", "2/3", 0.7635], ["Ge", "1c", "2/3", "1/3", 0.2262]], "relaxed_in": "r²SCAN", "before_relaxation": {"source": "a guess, made by putting other elements into another crystal's structure, and relaxing or resizing it with learned potentials", "space_group": "P3m1", "cell": {"a": 4.373, "c": 7.068}, "sites": [["Y", "1a", 0, 0, 0], ["Mg", "1b", "1/3", "2/3", 0.3474], ["In", "1c", "2/3", "1/3", 0.6172], ["Ge", "1b", "1/3", "2/3", 0.7596], ["Ge", "1c", "2/3", "1/3", 0.2241]]}}, "notes_on_the_results": {"notes": ["The formation energy is relative to hcp Y (ferromagnetic in r²SCAN, unlike the real metal; the moments lower that metal by about 40 meV per Y atom), hcp Mg, tetragonal In and diamond Ge.", "The relaxed crystal is itself among the listed phases, one built by analogy with a form of YMgAlGe₂.", "No moments survive from a start with parallel spins.", "It has no gap, as the valence and conduction bands overlap, by at least 0.28 eV."]}, "run_times": {"relaxation_and_ground_state": ["The learned potential PET-MAD, first guess at the structure, which DFT may not use (5 atoms): 12 s on 4 vCPUs (AMD EPYC).", "r²SCAN single point, 4 runs (5 atoms): from 6 s (320 k-points, light settings) to 12 s (320 k-points, spin-polarised, light settings) on 4 vCPUs (AMD EPYC), summing to 33 s.", "r²SCAN relaxation (5 atoms, 450 k-points, 5 steps): 19 s on 4 vCPUs (AMD EPYC).", "r²SCAN single point with band energies, 3 runs (5 atoms, 450 k-points): from 10 s (bands at 20 k-points) to 26 s (bands at 254 k-points) on 4 vCPUs (AMD EPYC), summing to 46 s.", "r²SCAN single point with band energies (5 atoms, 450 k-points, bands at 725 k-points): 13 s on 16 vCPUs (AMD EPYC).", "Together these used 11 vCPU-minutes."]}}